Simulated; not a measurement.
{"formula": "TlMnCl3", "space_group": "Pm-3m", "property": "the elastic constants, and the bulk, shear and Young's moduli, in a hybrid", "method": {"name": "small strains in a hybrid, starting from the crystal as relaxed in r²SCAN0", "program": "dft", "run_in": "r²SCAN0", "as_run": ["The DFT code strained the relaxed crystal in r²SCAN0. Its stresses aren't corrected for its coarse k-mesh, since r²SCAN may not hold this insulator's state."], "in_general": "The crystal is strained slightly along each independent direction, in the hybrid that relaxed it and its own magnetic order. Each cell's atoms are relaxed on a coarse k-mesh, and r²SCAN's change of stress on a fine one corrects for that, except in a magnetic or correlated insulator, or where a strain nearly closes r²SCAN's gap. The moduli are Hill's means at 0 K. The DFT code relaxes the crystal and each strained cell's atoms, and gives the stresses. Our own scripts combine them and fit the constants."}, "caution": "Some of these results are doubtful; see the notes after them.", "values": {"bulk_modulus_in_GPa": 39, "shear_modulus_in_GPa": 20, "Young's_modulus_in_GPa": 50}, "structure": {"cell": {"a": 5.025}, "sites": [["Tl", "1a", 0, 0, 0], ["Mn", "1b", 0.5, 0.5, 0.5], ["Cl", "3c", 0, 0.5, 0.5]], "relaxed_in": "r²SCAN0", "starting_structure": "a calculated one from the Materials Project"}, "notes_on_the_results": {"notes": ["The DFT code strained the relaxed crystal in r²SCAN0. Its stresses aren't corrected for its coarse k-mesh, since r²SCAN may not hold this insulator's state.", "Elastic constants in GPa (atoms relaxed under strains of about 1%): C₁₁ = 69.2, C₁₂ = 24.1, C₄₄ = 17.7.", "A polycrystal, by Hill's mean: bulk modulus 39.1 GPa, shear modulus 19.5 GPa, Young's modulus 50.2 GPa, Poisson's ratio 0.29."]}, "run_times": {"this_calculation": ["r²SCAN0 relaxation in a fixed cell for the elastic constants, 3 runs (10 atoms, 16 k-points, spin-polarised, 1 step): 8 to 13 s each on 16 vCPUs (AMD EPYC), summing to 34 s."]}}